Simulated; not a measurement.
{"reaction": "[Co(H₂O)₆]²⁺ + C₆H₅N₃ ⇌ [Co(C₆H₅N₃)(H₂O)₅]²⁺ + H₂O", "what": "Binding of C₆H₅N₃, to give Co(II) with 1 × benzotriazole, at a net charge of +2", "ligand": {"name": "benzotriazole", "as_a_neutral_molecule": "C₆H₅N₃", "SMILES_without_its_movable_protons,_and_with_its_donors_numbered": "c12ccccc1[n-:1][n:2][n:3]2"}, "about": "An equilibrium in water at 25 °C and infinite dilution, of the sort that decides what wet etches, cleans and polishes dissolve and keep in solution. A complex here has one central atom, and is given in its lowest form found, with whatever number of bound waters that has. Ions and ligands are crossed to fill series, so many of these species would really precipitate, polymerise or react further, or form too slowly to be seen, and none of that is considered.", "series": ["Binding of C₆H₅N₃, to give M(II) with 1 × benzotriazole, at a net charge of +2", "Binding of L, with a charge of 0, to give Co(II) with 1 × L, at a net charge of +2", "Binding of C₆H₅N₃, to give Co(II) with n × benzotriazole, at a net charge of +2"], "method": {"solvent": "There are two models of the water, both inside a continuum. The fuller one gives each solute 12 explicit outer waters, beyond any that are bound to its centre. The other has no outer waters. The continuum has no hydrogen bonds, and hydrates small or highly charged ions too weakly, so without outer waters a reaction that neutralises charge is often too favourable by many powers of ten.", "structures": "The learned potential OrbMol-v2, with a cheap continuum and corrections from DFT, searched the number of bound waters, the donors, the protons' places, the shape and the conformation. The lowest forms were then relaxed in B3LYP-D4 by PySCF, in C-PCM water with SMD's radii, with def2-SVP on H to F, def2-TZVP on heavier atoms (less the main groups' f functions), and diffuse functions on N, chalcogens and halogens. They were ranked by their free energy in ωB97M-V, the main method, less 8 kJ/mol for each bound water, which is our estimate of its gain from outer waters. The lowest was given outer waters, as were any close second and any likely form with one or two more bound waters, which may last only among outer ones. The lowest of those was then taken, by that method and the potential's vibrations, or by DFT's own where those were in doubt. It's used in every method. The model with no outer waters uses the form from which that cluster was begun, which needn't be its own lowest. Except under its clusters, a species is described below as it is with no outer waters.", "outer_waters": "The learned potential searched about 250 arrangements of the outer waters on that form, and B3LYP-D4 relaxed the whole of the likeliest cluster in which the solute keeps its protons and ligands. Its vibrations are from one-sided differences of DFT's forces, less the potential's estimate of their anharmonic error. A solute X has the chemical potential of X(H₂O)₁₂, less that of (H₂O)₁₂ at a twelfth of the liquid's concentration. One minimum so stands for the liquid's many arrangements. Bound waters may come off as it relaxes, which leaves more than 12 outer ones, and those further ones are subtracted at water's own chemical potential. The solute's conformation isn't searched again among the waters, so it may keep an inner hydrogen bond that they would really open. A free ligand, or an ion with only water's ligands, usually has the mean of two or three independent searches. Any CCSD(T) value with outer waters is ωB97M-V's, plus what CCSD(T) changes in the reaction without them, in which each proton is for this counted as H₃O⁺ less H₂O. There is none if a species has another form among the waters.", "free_energies": "All methods share the terms for nuclear motion: a rigid rotor with B3LYP-D4's unscaled harmonic vibrations, from differences of its forces, with Grimme's free-rotor entropy for modes under about 100 cm⁻¹. Small imaginary wavenumbers, which waters' nearly free turns often give, count as real. The terms include the spin's multiplicity and the symmetry number, which for a complex and its clusters is that of its donors on the nearest ideal polyhedron, halved if it's chiral and its ligand isn't. A linear complex has the whole molecule's, if that is larger. Other forms, conformers and orbital degeneracy aren't counted. Solutes are at 1 mol/L, and water is the pure liquid.", "energies": "Final energies are single points by PySCF, in the def2-TZVPD basis with density fitting, in SMD's continuum of water at 25 °C, with SMD18's radii for Br and I and at least 2 Å for each metal. Elements past Kr have def2's scalar-relativistic core potentials, and there is no other relativity, no spin–orbit coupling and no counterpoise correction. The second continuum is C-PCM, with 1.2 times the van der Waals radii (1.32 Å for H, and at least 2.4 Å for metals) and no surface tensions. The values in a vacuum are on the same structures. There most ions with two or more negative charges don't bind their last electrons, which only the basis holds in. Open shells are unrestricted. Several fillings of the centre's open shell were tried where its levels lie close.", "water": "With outer waters, a water molecule's chemical potential is the step from (H₂O)₁₂ to (H₂O)₁₃, by the means of about 16 searches of each. Without them, it's that of one molecule in the continuum, at 55.34 mol/L.", "properties": "Charges, spins and Wiberg's bond orders are of ωB97M-V's orbitals in SMD, in intrinsic atomic orbitals that are built on the free atoms' Hartree–Fock orbitals. The frontier levels are that calculation's too, where the lowest empty one is often a diffuse state, and the dipole is about the centre of mass.", "tests": "Of 464 species that were searched again with twice the starts, 13 came out over 14 kJ/mol lower with outer waters, which is 2.5 powers of ten in a constant, and 13 as much higher. The largest fall was 25 kJ/mol. Of 925 searches of outer waters on ions that had several, 1 ended over 25 kJ/mol above their middle one, or the lower of two. Such a stray is left out, but wouldn't be noticed in a complex with a ligand, which nearly always has only one. In 189 reactions with no outer waters, ωB97M-V/def2-QZVPPD was 2.9 kJ/mol from the main method on average (4.2% of their free energies' mean size). In 189 reactions with no outer waters, ωB97M-V by Psi4 was 0.9 kJ/mol from the main method on average (1.3% of their free energies' mean size).", "runs": "The runs below include those on rival forms, whose warnings needn't apply to the forms that are used."}, "results": [{"model": "with 12 outer waters", "equation": "[Co(H₂O)₆]²⁺ + C₆H₅N₃ ⇌ [Co(C₆H₅N₃)(H₂O)₅]²⁺ + H₂O", "known_error": "Against 553 binding constants that were measured, or follow from measured constants, ωB97M-V's values with 12 outer waters were 2.5 powers of ten off on average (50% of their mean size), with a mean error of +1.8. The other methods' average misses were: PBE0-D3(BJ) 3.3, r²SCAN-D4 2.9, CCSD(T) 2.5 (on 131). Between like-charged cases that differ only in the ion or the ligand, the 2741 changes were off by 67% of their measured mean size, and 92% of the 1754 of a power of ten or more had the right sign. Within one oxidation state, the 2708 changes were off by 67% of their measured mean size, and 92% of the 1736 of a power of ten or more had the right sign. The check of ωB97M-V, whose marks were 2 powers of ten, 50% and 85%, was missed. For the 270 with a ligand that we class, like this one, as binding by one donor, the mean error was +0.3, with a standard deviation of 1.9. For the 78 with this case's charges, the mean error was +2.4, with a standard deviation of 1.8. For the 52 with this ion, the mean error was +2.8, with a standard deviation of 2.4. Too few have this ligand to give an error for those.", "scatter": "Independent searches of one solute's outer waters scatter by about 6 kJ/mol, which here is a standard deviation of about 1.3 in the value.", "log₁₀ K of binding": {"ωB97M-V": 1.1, "PBE0-D3(BJ)": 1.3, "r²SCAN-D4": 1.1}, "agreement": "The 3 methods agree in sign, and span 0.2, or 18% of ωB97M-V's value. They share the structures and the model of the water, whose errors aren't in that spread."}, {"model": "with no outer waters", "equation": "[Co(H₂O)₆]²⁺ + C₆H₅N₃ ⇌ [Co(C₆H₅N₃)(H₂O)₅]²⁺ + H₂O", "known_error": "Against 553 binding constants that were measured, or follow from measured constants, ωB97M-V's values with no outer waters were 9.3 powers of ten off on average (185% of their mean size), with a mean error of +9.3. The other methods' average misses were: PBE0-D3(BJ) 10.0, r²SCAN-D4 10.1, LC-ωPBE-D3(BJ) 10.4, CCSD(T) 9.1 (on 188). Between like-charged cases that differ only in the ion or the ligand, the 2741 changes were off by 121% of their measured mean size, and 93% of the 1754 of a power of ten or more had the right sign. Within one oxidation state, the 2708 changes were off by 120% of their measured mean size, and 93% of the 1736 of a power of ten or more had the right sign. The check of ωB97M-V, whose marks were 2 powers of ten, 50% and 85%, was missed. For the 270 with a ligand that we class, like this one, as binding by one donor, the mean error was +6.9, with a standard deviation of 5.1. For the 78 with this case's charges, the mean error was +4.3, with a standard deviation of 3.5. For the 52 with this ion, the mean error was +7.8, with a standard deviation of 5.1. Too few have this ligand to give an error for those.", "log₁₀ K of binding": {"ωB97M-V": 0.5, "PBE0-D3(BJ)": 1.1, "r²SCAN-D4": 0.9, "LC-ωPBE-D3(BJ)": 1.7}, "agreement": "The 4 methods agree in sign, and span 1.2. They share the structures and the model of the water, whose errors aren't in that spread.", "in_another_continuum": {"ωB97M-V in C-PCM": 0.9}}], "free_energy's_parts_kJ_per_mol": {"ωB97M-V energy in a vacuum": -173.6, "ωB97M-V SMD solvation": 146.5, "B3LYP-D4 nuclear motion, with spin and symmetry": 24.1, "total with no outer waters": -2.9, "ωB97M-V change to the model with outer waters": -3.2, "total with 12 outer waters": -6.1}, "species": [{"species": "[Co(H₂O)₆]²⁺", "spin": "quartet", "spins_tried": ["quartet"], "ωB97M-V_⟨S²⟩": 3.754, "coordination_number": 6, "shape": "octahedral", "bonds_to_the_centre": [{"donor": "H₂O", "B3LYP-D4_lengths_Å": [2.112, 2.113, 2.113, 2.126, 2.126, 2.126], "ωB97M-V_bond_orders": [0.16, 0.16, 0.16, 0.16, 0.16, 0.16]}], "ωB97M-V_charges_e": {"Co": 1.44, "H₂O, on average": 0.09}, "ωB97M-V_spin_on_the_centre": 2.8, "most_positive_proton": {"on": "O", "ωB97M-V_charge_e": 0.436, "B3LYP-D4_bond_length_Å": 0.971}, "ωB97M-V_levels_eV": {"highest filled": -10.672, "lowest empty": 0.311}, "ωB97M-V_dipole_D": 8.37, "ωB97M-V_SMD_solvation_energy_kJ_per_mol": -928.8, "B3LYP-D4_zero_point_energy_kJ_per_mol": 384.8, "B3LYP-D4_symmetric_stretch_of_the_bonds_to_the_centre_cm⁻¹": 346, "symmetry_number": 24, "searched": {"relaxations by the learned potential": 396, "constitutions ranked by DFT": 13, "forms that DFT began to relax": 12}, "other_forms": [{"form": "[Co(H₂O)₅]²⁺", "spin": "quartet", "shape": "trigonal bipyramidal", "donors": {"H₂O": 5}, "free_energy_above_it_with_no_outer_waters_kJ_per_mol": {"ωB97M-V": 27.5, "PBE0-D3(BJ)": 23.6, "r²SCAN-D4": 29.8, "LC-ωPBE-D3(BJ)": 21.7}}], "its_clusters_with_outer_waters": [{"hydrogen_bonds_given_to_the_outer_waters": 12, "hydrogen_bonds_taken_from_them": 6, "ωB97M-V_charge_on_them_e": 0.52, "B3LYP-D4_bonds_to_the_centre_Å": {"H₂O": [2.138, 2.142, 2.143, 2.153, 2.156, 2.156]}, "ωB97M-V_chemical_potential_less_that_with_no_outer_waters_kJ_per_mol": -12.3}, {"hydrogen_bonds_given_to_the_outer_waters": 12, "hydrogen_bonds_taken_from_them": 3, "ωB97M-V_charge_on_them_e": 0.63, "B3LYP-D4_bonds_to_the_centre_Å": {"H₂O": [2.072, 2.134, 2.137, 2.148, 2.15, 2.172]}, "ωB97M-V_chemical_potential_less_that_with_no_outer_waters_kJ_per_mol": -23.4}, {"hydrogen_bonds_given_to_the_outer_waters": 12, "hydrogen_bonds_taken_from_them": 4, "ωB97M-V_charge_on_them_e": 0.59, "B3LYP-D4_bonds_to_the_centre_Å": {"H₂O": [2.073, 2.13, 2.151, 2.156, 2.162, 2.167]}, "ωB97M-V_chemical_potential_less_that_with_no_outer_waters_kJ_per_mol": -14.9}]}, {"species": "C₆H₅N₃", "spin": "singlet", "the_ligands'_movable_protons_are_on": {"ring N (like atom 1)": 1}, "most_positive_proton": {"on": "N", "ωB97M-V_charge_e": 0.377, "B3LYP-D4_bond_length_Å": 1.019}, "ωB97M-V_most_negative_donor's_charge_e": -0.27, "ωB97M-V_levels_eV": {"highest filled": -8.981, "lowest empty": 0.652}, "ωB97M-V_dipole_D": 5.94, "ωB97M-V_SMD_solvation_energy_kJ_per_mol": -43.2, "B3LYP-D4_zero_point_energy_kJ_per_mol": 279.1, "symmetry_number": 1, "searched": {"relaxations by the learned potential": 176, "constitutions ranked by DFT": 2, "forms that DFT began to relax": 2}, "its_clusters_with_outer_waters": [{"hydrogen_bonds_given_to_the_outer_waters": 1, "hydrogen_bonds_taken_from_them": 2, "ωB97M-V_charge_on_them_e": -0.08, "ωB97M-V_chemical_potential_less_that_with_no_outer_waters_kJ_per_mol": 19.0}, {"hydrogen_bonds_given_to_the_outer_waters": 1, "hydrogen_bonds_taken_from_them": 2, "ωB97M-V_charge_on_them_e": -0.08, "ωB97M-V_chemical_potential_less_that_with_no_outer_waters_kJ_per_mol": 19.6}, {"hydrogen_bonds_given_to_the_outer_waters": 1, "hydrogen_bonds_taken_from_them": 2, "ωB97M-V_charge_on_them_e": -0.07, "ωB97M-V_chemical_potential_less_that_with_no_outer_waters_kJ_per_mol": 11.4}]}, {"species": "[Co(C₆H₅N₃)(H₂O)₅]²⁺", "spin": "quartet", "spins_tried": ["quartet"], "ωB97M-V_⟨S²⟩": 3.755, "coordination_number": 6, "shape": "octahedral", "opposite_each_other": ["H₂O and H₂O", "H₂O and H₂O", "H₂O and ring N (like atom 1) of C₆H₅N₃"], "bonds_to_the_centre": [{"donor": "ring N (like atom 1) of C₆H₅N₃", "B3LYP-D4_lengths_Å": [2.103], "ωB97M-V_bond_orders": [0.21]}, {"donor": "H₂O", "B3LYP-D4_lengths_Å": [2.126, 2.128, 2.131, 2.137, 2.145], "ωB97M-V_bond_orders": [0.16, 0.16, 0.15, 0.15, 0.15]}], "ωB97M-V_charges_e": {"Co": 1.42, "C₆H₅N₃": 0.14, "H₂O, on average": 0.09}, "ωB97M-V_spin_on_the_centre": 2.79, "the_ligands'_movable_protons_are_on": {"ring N (like atom 1)": 1}, "most_positive_proton": {"on": "O", "ωB97M-V_charge_e": 0.435, "B3LYP-D4_bond_length_Å": 0.971}, "ωB97M-V_levels_eV": {"highest filled": -9.309, "lowest empty": 0.078}, "ωB97M-V_dipole_D": 7.58, "ωB97M-V_SMD_solvation_energy_kJ_per_mol": -794.7, "B3LYP-D4_zero_point_energy_kJ_per_mol": 608.3, "symmetry_number": 4, "searched": {"relaxations by the learned potential": 880, "constitutions ranked by DFT": 56, "forms that DFT began to relax": 19}, "B3LYP-D4_harmonic_wavenumbers_cm⁻¹": "27i 37 53 65 81 91 109 120 131 134 140 150 153 157 171 176 193 214 228 247 281 295 316 322 338 394 396 417 423 441 452 453 551 562 580 582 589 600 615 644 648 710 775 797 801 888 916 991 1018 1033 1052 1134 1148 1179 1266 1305 1322 1352 1426 1432 1485 1542 1581 1586 1588 1588 1606 1645 1680 3194 3205 3222 3230 3573 3730 3751 3752 3752 3754 3812 3826 3827 3828 3828", "B3LYP-D4_atoms_Å": "Co 0.000 0.000 0.000; C -1.450 2.152 3.450; C -1.649 2.308 4.832; C -1.138 1.298 5.633; C -0.458 0.174 5.090; C -0.262 0.023 3.726; C -0.772 1.044 2.901; N -0.763 1.217 1.536; N -1.379 2.324 1.235; N -1.793 2.894 2.356; H -2.174 3.171 5.242; H -1.263 1.363 6.717; H -0.081 -0.592 5.772; H 0.255 -0.840 3.308; O 0.716 -1.256 -1.574; O 1.746 -0.647 1.037; O -1.720 0.577 -1.144; O 1.073 1.556 -0.978; O -1.052 -1.678 0.772; H -1.553 0.722 -2.090; H 0.817 2.468 -0.762; H 0.524 -0.950 -2.475; H 2.547 -0.684 0.490; H -0.497 -2.340 1.215; H -2.300 3.779 2.315; H 1.995 -0.146 1.831; H -1.774 -1.490 1.393; H 0.407 -2.175 -1.542; H -2.104 1.410 -0.820; H 2.038 1.525 -0.880", "its_clusters_with_outer_waters": [{"hydrogen_bonds_given_to_the_outer_waters": 11, "hydrogen_bonds_taken_from_them": 4, "ωB97M-V_charge_on_them_e": 0.54, "B3LYP-D4_bonds_to_the_centre_Å": {"ring N (like atom 1) of C₆H₅N₃": [2.135], "H₂O": [2.085, 2.109, 2.168, 2.18, 2.2]}, "ωB97M-V_chemical_potential_less_that_with_no_outer_waters_kJ_per_mol": -12.4}], "the_first_cluster's_B3LYP-D4_atoms_Å": "Co 0.000 0.000 0.000; C -1.387 2.353 3.380; C -1.624 2.531 4.755; C -1.295 1.460 5.570; C -0.750 0.254 5.048; C -0.516 0.080 3.693; C -0.846 1.160 2.851; N -0.751 1.332 1.489; N -1.192 2.519 1.189; N -1.575 3.146 2.289; H -2.042 3.458 5.148; H -1.457 1.539 6.648; H -0.510 -0.556 5.740; H -0.100 -0.843 3.294; O 0.717 -1.334 -1.596; O 1.690 -0.510 1.153; O -1.674 0.387 -1.322; O 1.135 1.627 -0.905; O -1.058 -1.579 0.857; H -1.462 0.806 -2.194; H 0.657 2.482 -1.042; H 1.112 -0.789 -2.318; H 2.177 -1.286 0.787; H -1.101 -2.460 0.410; H -1.888 4.145 2.208; H 2.329 0.237 1.226; H -1.985 -1.331 1.105; H -0.063 -1.769 -2.007; H -2.448 0.867 -0.945; H 1.449 1.356 -1.800; O 1.506 0.565 -3.379; H 2.149 0.659 -4.097; H 0.629 0.870 -3.723; O -2.126 5.795 1.861; H -2.946 5.985 1.380; H -1.400 6.045 1.244; O -3.857 1.510 -0.118; H -3.722 2.389 0.271; H -4.689 1.572 -0.614; O -1.502 3.972 -3.586; H -1.186 4.004 -2.646; H -2.443 4.201 -3.550; O -1.805 -2.137 -2.454; H -2.085 -2.112 -3.381; H -2.009 -1.250 -2.077; O -1.055 1.330 -3.802; H -1.260 2.304 -3.826; H -1.594 0.924 -4.498; O -3.514 -0.686 1.582; H -3.705 0.091 1.010; H -4.257 -1.291 1.443; O 2.575 -2.749 -0.152; H 1.959 -2.392 -0.832; H 3.450 -2.742 -0.569; O 0.036 6.310 0.153; H 0.868 6.408 0.644; H -0.024 7.105 -0.400; O -0.426 3.871 -1.110; H -0.157 4.742 -0.740; H -0.904 3.433 -0.366; O 3.029 1.874 1.083; H 3.941 1.916 0.761; H 2.464 1.950 0.280; O -1.213 -3.943 -0.492; H -1.546 -3.478 -1.291; H -1.944 -4.507 -0.198"}], "run_times": ["a search by a learned potential (OrbMol-v2, with a cheap continuum), with single points by B3LYP-D4 in C-PCM water in PySCF, 4 runs (3 to 22 atoms): 18 to 286 s each on 8 vCPUs (AMD EPYC).", "relaxation of the likeliest forms by B3LYP-D4 in C-PCM water, in PySCF, 2 runs (22 atoms): 819 to 1,046 s each on 8 vCPUs (AMD EPYC, Intel Xeon).", "a search by a learned potential (OrbMol-v2, with a cheap continuum), with single points and forces by B3LYP-D4 in C-PCM water in PySCF (22 atoms): 264 s on 8 vCPUs (AMD EPYC).", "relaxation of the likeliest forms by B3LYP-D4 in C-PCM water, in PySCF, 2 runs (3 to 14 atoms): 17 to 103 s each on 4 vCPUs (AMD EPYC).", "vibrations by B3LYP-D4 in C-PCM water, in PySCF, 2 runs (3 to 14 atoms): 5 to 401 s each on 4 vCPUs (AMD EPYC).", "def2-TZVPD single points in PySCF, in four functionals in SMD water, and in ωB97M-V also in C-PCM and a vacuum, 6 runs (3 to 19 atoms): 11 to 529 s each on 4 vCPUs (AMD EPYC).", "vibrations by B3LYP-D4 in C-PCM water, in PySCF, 2 runs (16 to 19 atoms): 251 to 388 s each on 16 vCPUs (AMD EPYC, Intel Xeon).", "a search of outer waters by a learned potential (OrbMol-v2, with a cheap continuum), 7 runs (50 to 66 atoms): 938 to 1,508 s each on 32 vCPUs (AMD EPYC).", "relaxation with outer waters by B3LYP-D4 in C-PCM water, in PySCF, 6 runs (50 to 55 atoms): 621 to 1,806 s each on 16 vCPUs (AMD EPYC, Intel Xeon).", "vibrations with outer waters by B3LYP-D4 in C-PCM water, in PySCF, 21 runs (50 to 66 atoms): 1,050 to 3,817 s each on 32 vCPUs (AMD EPYC, Intel Xeon).", "def2-TZVPD single points in PySCF, in three functionals in SMD water, 6 runs (50 to 55 atoms): 852 to 1,709 s each on 16 vCPUs (AMD EPYC, Intel Xeon).", "a search by a learned potential (OrbMol-v2, with a cheap continuum), with single points by B3LYP-D4 in C-PCM water in PySCF, 2 runs (33 atoms): 611 to 902 s each on 16 vCPUs (AMD EPYC, Intel Xeon).", "relaxation of the likeliest forms by B3LYP-D4 in C-PCM water, in PySCF, 3 runs (30 to 33 atoms): 407 to 3,528 s each on 16 vCPUs (AMD EPYC, Intel Xeon).", "a search by a learned potential (OrbMol-v2, with a cheap continuum), with single points and forces by B3LYP-D4 in C-PCM water in PySCF, 2 runs (33 atoms): 1,127 to 1,333 s each on 16 vCPUs (AMD EPYC).", "def2-TZVPD single points in PySCF, in four functionals in SMD water, and in ωB97M-V also in C-PCM and a vacuum, 4 runs (30 to 33 atoms): 1,140 to 1,445 s each on 8 vCPUs (Intel Xeon).", "vibrations by B3LYP-D4 in C-PCM water, in PySCF (30 atoms): 1,063 s on 32 vCPUs (AMD EPYC).", "relaxation with outer waters by B3LYP-D4 in C-PCM water, in PySCF (66 atoms): 5,836 s on 32 vCPUs (Intel Xeon).", "def2-TZVPD single points in PySCF, in three functionals in SMD water (66 atoms): 2,336 s on 32 vCPUs (Intel Xeon)."]}